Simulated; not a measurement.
{"formula": "La2Pd4Zn5", "space_group": "Fmmm", "property": "orbital make-up of the electronic states", "method": {"name": "r²SCAN, with Löwdin's projections of the states", "program": "our DFT code", "known_error": "In our tests on 61 crystals, our DFT code and VASP agreed within 0.05 eV on a centre and 1 point on a share nine times in ten, but another choice of orbitals often changes a share by 10 to 60% of itself, and typically moves a centre by 0.1 eV, or by 0.3 for an early metal's d and 0.7 for a metal's p."}, "notes": ["Our DFT code projects the states on free atoms' orbitals, made orthogonal by Löwdin's method, and our own script averages over energy, so counts and shares are approximate.", "A shell's centre is the mean energy of the middle 80% of its filled states, over all its element's atoms, and its marks are the means around their 10% and 90% points. Its count includes its share of the bonds, so a formally empty shell has one too.", "In our tests against measurement (in arXiv:1505.05245 and arXiv:2007.11150), r²SCAN put the d states of Zn and Cd 1.6 to 3.2 eV too high.", "Energies are from the Fermi level, and states are counted down to −12 eV, or −17 for La 5d and Zn 3d. A shell may have gaps between its marks, so its centre is a mean and needn't be a level. Weight in a distant band can pull a mark far out, and the centre too.", "Densities of states are of both spins, and are converged to about 5%, except beside narrow peaks and in dips. Those at the Fermi level are averaged over about 0.1 eV, so beside a steep edge they take in its tail.", "The d shell of La is wide enough to take in part of the neighbours' states, so its weight in the filled states and at the Fermi level can be too high.", "The f shell of La is empty in the free atom, so its count is mixed in from other states, and its weight in the filled states and at the Fermi level depends much on the projection."], "caution": "Some of these results are doubtful; see the notes after them.", "structure": {"cell": {"a": 5.303, "b": 9.528, "c": 16.486}, "sites": [["La", "8i", 0, 0, 0.3547], ["Pd", "16m", 0, 0.1585, 0.1271], ["Zn", "4a", 0, 0, 0], ["Zn", "8e", 0.25, 0.25, 0], ["Zn", "8f", 0.25, 0.25, 0.25]], "relaxed_in": "r²SCAN", "starting_structure": "a calculated one from the Alexandria database"}, "values": {"filled_shells": {"La 5d": {"electrons_per_atom": 2.4, "centre_eV": -2.3, "lower_mark_eV": -5.7, "upper_mark_eV": -0.2}, "La 4f": {"electrons_per_atom": 0.2, "centre_eV": -2.28, "lower_mark_eV": -4.8, "upper_mark_eV": -0.3}, "Pd 4d": {"electrons_per_atom": 9.4, "centre_eV": -3.18, "lower_mark_eV": -4.6, "upper_mark_eV": -2.0}, "Zn 3d": {"electrons_per_atom": 10.0, "centre_eV": -7.4, "lower_mark_eV": -7.8, "upper_mark_eV": -7.0}}, "states_at_the_fermi_level_per_eV_per_atom": 0.43, "mean_states_per_eV_per_atom_in_ranges_from_the_fermi_level": {"−1.5 to 0 eV": 0.42, "−0.3 to 0 eV": 0.45, "0 to 0.3 eV": 0.44, "0 to 1.5 eV": 0.47}, "shares_at_the_fermi_level_percent": {"La 5d": 39, "Pd 4d": 10, "La 4f": 4, "Zn 3d": 1, "the rest": 46}, "states_at_the_fermi_level_per_eV_per_atom_of_its_element": {"La 5d": 0.91, "La 4f": 0.086, "Pd 4d": 0.12, "Zn 3d": 0.008}}, "ground_state": {"method": "r²SCAN", "program": "our DFT code", "energy_above_hull_meV_per_atom": 13, "magnetic_order": "none"}, "notes_on_the_results": {"notes": ["Within 1.5 eV of the Fermi level the density of states, per eV and atom and averaged over about 0.1 eV, is highest (0.53) at +0.35 eV. Within 1.5 eV of the Fermi level it is lowest (0.31) at −0.55 eV.", "The rest of the states lies in shells that aren't named, such as most elements' outer s, or in no orbital, as between the atoms. At the Fermi level it is so large that the named shells are a poor description. Most metals' empty p shells aren't projected on, so their neighbours' counts and shares take in part of that weight."]}, "run_times": {"this_property": ["Our DFT code, r²SCAN single point with density of states (11 atoms, 8×8×8 k-mesh, 15×15×15 k-mesh for the density of states): 63 s on 16 vCPUs (AMD EPYC)."]}}